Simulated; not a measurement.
{"formula": "KAsH2", "space_group": "Pmmn", "property": "spin–orbit splittings at the band edges", "method": {"name": "r²SCAN with spin–orbit coupling", "program": "dft", "known_error": "In our tests on 11 semiconductors with no atom heavier than tellurium, r²SCAN's split-off energies were typically 5% under the measured ones (in Carrier and Wei, arXiv:cond-mat/0403409), while its gaps are usually too narrow, and its spin splittings have had only one test against measurement (Sakano et al., arXiv:1205.3005)."}, "notes": ["The bands, and so the gap, were made self-consistent with spin–orbit coupling, with no atom moved.", "The crystal has an inversion, which with time reversal keeps every level twofold, so no band's spins are split.", "The remaining notes are on the crystal's structure and ground state.", "The gap in r²SCAN is typically 20 to 30% too narrow, by our tests."], "values": {"r²SCAN_gap_without_the_coupling_eV": 2.14, "r²SCAN_gap_with_the_coupling_eV": 2.15, "valence_top_at": "Γ", "conduction_bottom_at": "Γ", "valence_spin_splitting_meV": 0, "valence_spin_splitting_coefficient_α_eV_Å": 0, "conduction_spin_splitting_meV": 0, "conduction_spin_splitting_coefficient_α_eV_Å": 0}, "structure": {"origin_choice": 2, "cell": {"a": 4.467, "b": 5.46, "c": 7.105}, "sites": [["K", "2a", 0.25, 0.25, 0.2454], ["As", "2a", 0.25, 0.25, 0.768], ["H", "4f", 0.0054, 0.25, 0.6184]], "relaxed_in": "r²SCAN", "starting_structure": "a calculated one from the Alexandria database"}, "ground_state": {"method": "r²SCAN", "program": "dft", "energy_above_hull_meV_per_atom": 1, "magnetic_order": "none"}, "notes_on_the_results": {"notes": ["Without the coupling, neither edge is a threefold level that lies clear of the other bands, so no split-off energy is given."]}, "run_times": {"this_property": ["r²SCAN+SOC single point with band energies (8 atoms, 72 k-points, with a search for the band edges over many further k-points): 5 s on 16 vCPUs (AMD EPYC)."]}}